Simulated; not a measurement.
{"formula": "CuGaTe2", "space_group": "I-42d", "property": "piezoelectric response", "method": {"name": "r²SCAN+rVV10, from the Berry phases and stresses of strained cells, the Born charges and the vibrations at Γ, at 0 K, with the response to a field in r²SCAN", "program": "dft", "known_error": "In our tests of r²SCAN on three crystals like wurtzite, d₃₃ was 2 to 20% from the measured one, and a soft crystal's coefficients, or those whose electrons' and atoms' parts largely cancel, can be much further off."}, "notes": ["The coefficients are the independent ones of one domain, in Voigt's notation, with x along a and y in the plane of a and b. e is for a held strain, and d for a free crystal.", "The values leave out spin–orbit coupling.", "The remaining notes are on the crystal's structure and ground state.", "r²SCAN+rVV10 puts Cu's and Ag's filled d levels too high, so such a compound's gap is typically 0.6 to 1.1 eV too narrow, and can close.", "With spin–orbit coupling a gap in r²SCAN+rVV10 is usually too narrow, so it needn't be nearer the real one than the gap without."], "caution": "Some of these results are doubtful; see the notes after them.", "structure": {"cell": {"a": 6.002, "c": 11.954}, "sites": [["Cu", "4a", 0, 0, 0], ["Ga", "4b", 0, 0, 0.5], ["Te", "8d", 0.2382, 0.25, 0.125]], "relaxed_in": "r²SCAN+rVV10", "starting_structure": "a calculated one from the Materials Project"}, "values": {"largest_longitudinal_e_C_per_m2": null, "largest_longitudinal_d_pC_per_N": null, "largest_shear_d_pC_per_N": null, "size_of_hydrostatic_d_pC_per_N": null, "largest_longitudinal_g_mV_m_per_N": null, "largest_thickness_coupling_k2_percent": null, "largest_shear_thickness_coupling_k2_percent": null, "largest_clamped_film_e31f_C_per_m2": null, "largest_harvesting_figure_GPa": null, "e_C_per_m2": null, "d_pC_per_N": null}, "ground_state": {"method": "r²SCAN+rVV10", "program": "dft", "energy_above_hull_meV_per_atom": 0, "magnetic_order": "none"}, "notes_on_the_results": {"notes": ["The numbers that follow are only as calculated, and are too unsure to count as results. The response to a field didn't converge with the k-points. The DFT code puts the error of ε∞ at 0.89.", "Piezoelectric stress coefficients, with x along a and y in the plane of a and b: e₁₄ = −0.10 and e₃₆ = −0.09 C/m². Strain coefficients, for a free crystal, as calculated but too unsure to count: d₁₄ = −2.6 and d₃₆ = −2.4 pC/N.", "Elastic constants, with the atoms free and no field: C₁₁ = 82.1, C₁₂ = 45.9, C₁₃ = 45.9, C₃₃ = 81.6, C₄₄ = 38.0 and C₆₆ = 38.4 GPa.", "The longitudinal e is largest in size along (x, y, z) = (0.58, 0.58, 0.58), at −0.11 C/m². Of that, −0.67 comes from the electrons with the atoms held, and +0.56 from the atoms' shifts.", "A plate's most nearly longitudinal thickness vibration has a coupling k² of up to 0.1%, with the plate's normal along (x, y, z) = (0.58, 0.58, 0.57). Along it, the static permittivity with the cell held is 13.3, and the stiffness against stretching is 109 GPa. A shear thickness vibration's k² is up to 0.2%, with the normal along the lattice's [110].", "In a film that its substrate holds in the plane, the transverse coefficient e₃₁,f, which is the charge on its faces for a stretch in the plane, is up to 0.10 C/m² in size, with the film's normal along a. The harvesting figure e₃₁,f²/ε is up to 0.1 GPa, with the normal along a, where the film's relative permittivity is 13.1.", "In size, the largest longitudinal d is 1.5 pC/N, along (x, y, z) = (0.58, 0.58, 0.58). The largest voltage coefficient g of a plate with electrodes on its faces, which is d over the free crystal's permittivity, both along its normal, is 12.4 mV m/N, along (x, y, z) = (0.58, 0.58, 0.57). The largest shear coefficient of any cut is 2.6 pC/N in size, with the field along a, and the shear in the plane normal to the field. The crystal isn't polar, so an equal pressure on all sides gives no polarisation.", "The electrons' and the atoms' parts largely cancel, so e and the figures that follow from it are rough.", "The remaining notes are on the crystal's structure and ground state.", "Learned potentials relaxed some other structures of this formula and put them higher, and DFT didn't calculate them, so one may still be lower."]}, "run_times": {"this_property": ["r²SCAN+rVV10 finite-difference Γ-point phonons with their ground state (8 atoms, 200 k-points): 4.6 min on 16 vCPUs (Intel Xeon).", "r²SCAN DFPT permittivity and Born charges with their ground state (8 atoms, 200 k-points, 800-point k-mesh for the field's response in a reduced basis): 7.7 min on 16 vCPUs (Intel Xeon).", "r²SCAN DFPT permittivity and Born charges with their ground state (8 atoms, 800 k-points, 1,920-point k-mesh for the field's response in a reduced basis): 20 min on 32 vCPUs (AMD EPYC).", "r²SCAN+rVV10 single point with Berry-phase polarisation (8 atoms, 8×8×8 k-mesh): 2.9 min on 4 vCPUs (Intel Xeon).", "r²SCAN+rVV10 single point with Berry-phase polarisation, 4 runs (8 atoms, 8×8×8 k-mesh): 40 to 66 s each on 16 vCPUs, summing to 3.7 min.", "Together these used 15 vCPU-hours."]}}